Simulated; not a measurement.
{"what": "The passage of one Sb atom through monolayer 1H-TaS₂ with one Ta vacancy.", "series": ["Metals through monolayer 1H-TaS₂ with one Ta vacancy (the metal changes)", "Sb through openings in monolayer 1H-TaS₂ (the opening changes)", "Sb through sheets with one metal vacancy (the sheet changes)"], "method": "Plane-wave PAW DFT in our DFT code, with a smooth cutoff about 330 eV, Gaussian smearing of 0.1 eV, a dipole correction and a search for lower electronic states at each minimum and top. Structures, and every value that names no other method, are from rev-vdW-DF2 on a shifted 2×2 k-mesh, at its own lattice constant. The values of r²SCAN+rVV10, RPBE are single points at those structures, and not their own minima or saddles. RPBE has no dispersion. In our tests r²SCAN+rVV10 made cells of this sheet magnetic with no guest, which is probably false and makes that method's values noisy. Each value under energies includes the change that rev-vdW-DF2 gave on a shifted 4×4 k-mesh. The periodic cell is neutral, with one guest, and the sheet free-standing, with no substrate, metal film or field. Energies are static, with no zero-point or thermal terms, and with collinear spin and no spin–orbit coupling.", "search": "The learned potential PET-MAD-S 1.6 proposed the structures: it dropped the atom on up to ten spots of each face (or of one, where they're alike) and put it at 16 random places in the sheet, all within 2.5 Å of the defect's middle, and relaxed 6 ways through, of which 1 had its minima relaxed in DFT. The minima and tops given here were then relaxed in rev-vdW-DF2, with every atom free and the cell fixed, the tops by a climbing elastic band. The atom was also dropped into the widest channel in rev-vdW-DF2 itself. The path is the lowest over all those hops, which may be joined through copies by symmetry. Hops that looked far lower than the highest weren't climbed. No path was tried on which the atom stays behind in place of one of the sheet's, so a lower route may exist.", "lab_check": "The barriers are unchecked, as we found no measured one for a metal's passage through a known opening. Against related measurements, mostly on supported sheets or bulk crystals, r²SCAN+rVV10 missed two of our marks. Taking a top under the free atom's energy plus 0.3 eV as passable, it gave 4 of 5 reported outcomes (3 of them inferred with DFT's help), but not the only one that was blocked, Au at bilayer silica. For K on graphene it gave a binding 46% (0.46 eV) stronger, and a height just over 7% lower, than those on graphite, against marks of 25% and 7%. It met our marks on 6 bond lengths in graphene's holes (1.2% off on average; 4 are EXAFS fits of N-doped carbon powders) and on adatoms' sites and magnetism (5 of 6 right, but not Co's site).", "known_errors": "The search can miss a lower path or minimum. A second one, with other random starts and twice the effort, moved 5 of 58 random cases' barriers by over 0.1 eV: one down by 0.4 eV (53%), and four up by 8 to 14%. Another learned potential led DFT to a barrier over 0.1 eV lower in 2 of 27 (by 4 to 5%), and to such a deeper minimum in 1 of 28 (by 7% of its binding). Cells about twice as large moved 10 barriers by 0.05 eV on average (1.5% of their mean, but 45% of the smallest), and their binding energies by up to 7%, though the cases that depend most on the k-mesh weren't among them. In 4 cases VASP, on the same structures, differed by up to 0.02 eV in the barrier (at most 8%) and up to 0.13 eV in the binding energy (29% of that one).", "definitions": "A minimum counts if the guest has pulled none of the sheet's atoms from its place and lies within 3.3 Å of the defect's axis, or else only where no other was found. A landing is the lowest such one that an atom dropped from that side relaxed into, which can lie within the sheet, or at which the proposed paths stopped at over 2.1 Å from the middle on that side, if the way from there has the same top. A barrier is the path's top over that landing, so it leaves out the energy to get away again afterwards. The binding energy is the free atom's and the empty sheet's, less that of the deepest minimum that counts, which needn't lie on the path. A height is over the sheet's middle plane, as that lies about the atom. The solid metal is rhombohedral Sb.", "empty_sheet": {"cell": "S32Ta15", "unstrained_lattice_constant_A": 3.325, "faces_are_alike": true, "widest_straight_channel_radius_to_the_nuclei_A": 1.86, "cell_moment_muB": {"rev-vdW-DF2": 0.0, "r²SCAN+rVV10": 0.96, "RPBE": 0.0}, "work_function_of_the_upper_face_eV": 5.86, "about": "This is the lowest form that was found from starts near the plain cut. One whose atoms have hopped to other sites could be lower.", "largest_move_as_the_opening_relaxed_A": 0.86}, "free_atom_moment_muB": {"rev-vdW-DF2": 3.0, "r²SCAN+rVV10": 3.0, "RPBE": 3.0}, "outcome": "A trap lies on the path, out of which the atom has to climb about 1.2 eV in rev-vdW-DF2, more than the barrier from above. In rev-vdW-DF2 the opening holds the atom 2.1 eV more tightly than the perfect sheet does, so getting away costs more than passing.", "energies": {"barrier_from_above_eV": {"rev-vdW-DF2": 0.97, "r²SCAN+rVV10": 1.13, "RPBE": 1.13}, "binding_energy_eV": {"rev-vdW-DF2": 4.53, "r²SCAN+rVV10": 4.34, "RPBE": 3.66}, "top_over_the_free_atom_eV": {"rev-vdW-DF2": -3.3, "r²SCAN+rVV10": -3.07, "RPBE": -2.46}, "top_over_the_deepest_minimum_eV": {"rev-vdW-DF2": 1.23, "r²SCAN+rVV10": 1.27, "RPBE": 1.2}, "deepest_minimum_over_the_solid_metal_eV": {"rev-vdW-DF2": -1.61}, "top_over_the_solid_metal_eV": {"rev-vdW-DF2": -0.38}, "deepest_minimum_over_an_adatom_on_the_perfect_sheet_eV": {"rev-vdW-DF2": -2.07, "r²SCAN+rVV10": -2.53, "RPBE": -2.09}, "top_over_an_adatom_on_the_perfect_sheet_eV": {"rev-vdW-DF2": -0.84, "r²SCAN+rVV10": -1.26, "RPBE": -0.9}}, "agreement": {"barrier_from_above": "The 3 functionals span 0.16 eV (16% of rev-vdW-DF2's value), and agree on the sign.", "binding_energy": "The 3 functionals span 0.87 eV (19% of rev-vdW-DF2's value), and agree on the sign.", "top_over_the_free_atom": "The 3 functionals span 0.84 eV (25% of rev-vdW-DF2's value), and agree on the sign."}, "landing_from_above": {"height_A": 2.59, "nearest_neighbours_A": {"S": [2.48, 2.48, 2.48]}, "guest_hirshfeld_moment_muB": 0.0, "guest_bader_charge_e": 1.07, "sheet_bonds_opened": ["S–S from 2.12 to 3.31 Å", "S–S from 2.13 to 3.29 Å"], "largest_move_of_a_sheet_atom_A": 1.25, "cell_moment_muB": {"rev-vdW-DF2": 0.0, "r²SCAN+rVV10": 2.05, "RPBE": 0.86}, "work_function_of_the_upper_face_eV": 5.64}, "deepest_minimum": {"height_A": 0.0, "nearest_neighbours_A": {"S": [2.61, 2.61, 2.61, 2.61, 2.61, 2.61], "Ta": [3.44, 3.44, 3.44, 3.44, 3.45, 3.45]}, "guest_hirshfeld_moment_muB": 0.0, "guest_bader_charge_e": 1.23, "sheet_bonds_opened": ["S–S from 2.12 to 3.16 Å", "S–S from 2.13 to 3.16 Å"], "largest_move_of_a_sheet_atom_A": 0.94, "cell_moment_muB": {"rev-vdW-DF2": 0.0, "r²SCAN+rVV10": 2.06, "RPBE": 0.0}, "work_function_of_the_upper_face_eV": 6.01}, "top_of_the_path": {"height_A": 1.5, "nearest_neighbours_A": {"S": [2.48, 2.5, 2.5, 2.65]}, "guest_hirshfeld_moment_muB": 0.0, "guest_bader_charge_e": 1.16, "sheet_bonds_opened": ["S–S from 2.12 to 3.09 Å", "S–S from 2.13 to 3.28 Å"], "largest_move_of_a_sheet_atom_A": 1.15, "cell_moment_muB": {"rev-vdW-DF2": 0.0, "r²SCAN+rVV10": 0.44, "RPBE": 0.05}, "work_function_of_the_upper_face_eV": 5.74, "energy_of_bending_the_sheet_alone_eV": 1.71}, "path": {"about": "From above to below, in rev-vdW-DF2, without the finer mesh. Energies count from the landing from above, and the images' include the smearing's entropy.", "steps": [{"minimum_eV": 0.0, "height_A": 2.59, "nearest_neighbours_A": {"S": [2.48, 2.48, 2.48]}}, {"hop": "climbed", "top_eV": 0.97, "images_height_A": [2.59, 2.51, 1.5, 0.63, 0.0], "images_eV": [0.0, 0.15, 0.95, 0.11, -0.26], "images_cell_moment_muB": [0, 0, 0, 0, 0]}, {"minimum_eV": -0.28, "height_A": 0.0, "nearest_neighbours_A": {"S": [2.61, 2.61, 2.61, 2.61, 2.61, 2.61], "Ta": [3.44, 3.44, 3.44, 3.44, 3.45, 3.45]}}, {"hop": "a copy of another by symmetry", "top_eV": 0.97, "images_height_A": [-0.0, -0.63, -1.5, -2.51, -2.59], "images_eV": [-0.26, 0.11, 0.95, 0.15, 0.0], "images_cell_moment_muB": [0, 0, 0, 0, 0]}, {"minimum_eV": 0.0, "height_A": -2.59, "nearest_neighbours_A": {"S": [2.48, 2.48, 2.48]}}], "crosses_this_far_from_the_axis_A": 0.0}, "structures": {"about": "Cartesian positions in Å, from rev-vdW-DF2, of the guest and of 24 of the sheet's atoms about its way.", "cell": [[13.302, 0.0, 0.0], [-6.651, 11.52, 0.0], [0.0, 0.0, 17.0]], "empty": ["S 1.64 -0.95 1.35", "S 1.39 -0.86 -0.76", "Ta -1.85 3.03 -0.14", "S -0.05 1.65 0.78", "S 0.00 1.89 -1.33", "Ta 1.71 -3.12 0.14", "S 3.42 -3.91 1.66", "S 3.33 -3.81 -1.53", "Ta 3.54 0.04 0.10", "S 5.06 -0.98 1.66", "S 4.96 -0.98 -1.55", "Ta 1.81 3.04 -0.10", "S 3.31 1.97 1.58", "S 3.36 1.88 -1.58", "S 1.63 4.79 1.55", "S -3.30 -3.82 -1.52", "Ta -3.27 -0.07 -0.10", "S -1.78 -1.04 1.64", "S -1.80 -1.02 -1.65", "S -3.28 1.90 1.48", "S -3.36 1.91 -1.67", "Ta -1.69 -2.81 0.10", "S -0.03 -3.86 1.66", "S 0.01 -3.79 -1.48"], "landing_from_above": ["Sb 0.00 0.00 2.70", "S 2.01 -1.16 1.83", "S 1.63 -0.94 -1.45", "Ta -1.62 2.91 -0.02", "S 0.00 2.33 1.84", "S 0.00 1.87 -1.42", "Ta 1.71 -2.84 -0.03", "S 3.34 -3.89 1.54", "S 3.32 -3.85 -1.60", "Ta 3.32 -0.06 -0.03", "S 5.04 -0.95 1.54", "S 5.00 -0.95 -1.60", "Ta 1.62 2.91 -0.02", "S 3.30 1.90 1.50", "S 3.30 1.91 -1.55", "S 1.70 4.84 1.55", "S -3.32 -3.85 -1.60", "Ta -3.33 -0.05 -0.02", "S -2.01 -1.16 1.83", "S -1.62 -0.93 -1.42", "S -3.31 1.91 1.51", "S -3.30 1.91 -1.55", "Ta -1.71 -2.86 -0.03", "S 0.00 -3.81 1.50", "S 0.00 -3.81 -1.55"], "deepest_minimum": ["Sb 0.00 0.00 0.00", "S 1.80 -1.04 1.58", "S 1.80 -1.04 -1.58", "Ta -1.72 2.99 0.00", "S -0.01 2.08 1.58", "S -0.01 2.08 -1.58", "Ta 1.74 -2.97 0.00", "S 3.37 -3.85 1.59", "S 3.37 -3.85 -1.59", "Ta 3.45 -0.02 0.00", "S 5.02 -0.99 1.59", "S 5.02 -0.99 -1.59", "Ta 1.70 2.98 0.00", "S 3.30 1.91 1.55", "S 3.30 1.91 -1.55", "S 1.65 4.84 1.59", "S -3.36 -3.85 -1.59", "Ta -3.45 -0.01 0.00", "S -1.81 -1.03 1.58", "S -1.81 -1.03 -1.58", "S -3.30 1.91 1.55", "S -3.30 1.91 -1.55", "Ta -1.73 -2.97 0.00", "S 0.00 -3.81 1.55", "S 0.00 -3.81 -1.55"], "top_of_the_path": ["Sb 0.23 -0.13 1.77", "S 2.35 -1.36 2.16", "S 1.21 -0.70 -0.63", "Ta -1.61 2.92 -0.22", "S -0.04 2.35 1.66", "S 0.01 1.96 -1.60", "Ta 1.76 -2.96 0.26", "S 3.45 -3.99 1.67", "S 3.27 -3.72 -1.51", "Ta 3.44 -0.04 0.26", "S 5.19 -0.99 1.67", "S 4.85 -0.97 -1.51", "Ta 1.65 2.95 -0.06", "S 3.29 1.97 1.62", "S 3.28 1.80 -1.47", "S 1.70 4.84 1.51", "S -3.31 -3.86 -1.66", "Ta -3.33 -0.07 -0.22", "S -2.06 -1.14 1.66", "S -1.69 -0.99 -1.60", "S -3.28 1.89 1.33", "S -3.35 1.93 -1.72", "Ta -1.73 -2.90 -0.06", "S -0.06 -3.84 1.62", "S 0.08 -3.74 -1.47"]}, "run_times": ["relaxation with rev-vdW-DF2 in our DFT code (3 atoms): 9 s on 8 vCPUs (AMD EPYC).", "starting structures, relaxed by the learned potential PET-MAD-S 1.6 (47 atoms): 48 s on 4 vCPUs (AMD EPYC).", "rev-vdW-DF2 relaxations in our DFT code, with searches for lower electronic states, 29 runs (47 to 48 atoms): 82 to 333 s each on 16 vCPUs (AMD EPYC).", "a search for resting places and paths, by the learned potential PET-MAD-S 1.6 (48 atoms): 241 s on 8 vCPUs (Intel Xeon).", "rev-vdW-DF2 climbing elastic band in our DFT code, with a search for lower electronic states at its top, 3 runs (48 atoms): 222 to 352 s each on 16 vCPUs (AMD EPYC).", "single points in our DFT code, with searches for lower electronic states, by rev-vdW-DF2, r²SCAN+rVV10, RPBE, 5 runs (1 to 48 atoms): 43 to 1,365 s each on 16 vCPUs (AMD EPYC).", "single points in our DFT code, with searches for lower electronic states, by rev-vdW-DF2 (47 atoms): 150 s on 16 vCPUs (Intel Xeon).", "rev-vdW-DF2 relaxation of the solid metal in our DFT code (2 atoms): 15 s on 8 vCPUs (AMD EPYC)."]}